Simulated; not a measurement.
{"formula": "Cs2AgSbCl6", "space_group": "Fm-3m", "property": "relaxed structure and ground state", "method": {"name": "PBEsol", "program": "VASP 6.6.1", "in_general": "The crystal is relaxed with density functional theory in VASP, a plane-wave PAW code, using PBEsol, a GGA functional, with spin. DFT starts from a learned potential's guess (PET-MAD or PET-OMat) where that lies near the starting structure, and from the starting structure too where the guess goes far. A few collinear magnetic orders are tried wherever a moment survives, and the relaxation keeps the starting symmetry unless such an order lowers it. All this is at 0 K, for perfectly ordered crystals, without zero-point energy, spin–orbit coupling, a Hubbard U or long-range dispersion forces. VASP gives the energies, forces and stresses, and our own optimiser moves the atoms and the cell, with the stress corrected for the finite cutoff."}, "structure": {"cell": {"a": 10.567}, "sites": [["Cs", "8c", 0.25, 0.25, 0.25], ["Ag", "4a", 0, 0, 0], ["Sb", "4b", 0.5, 0.5, 0.5], ["Cl", "24e", 0.2502, 0, 0]], "relaxed_in": "PBEsol", "starting_structure": "a measured one from the Crystallography Open Database", "before_relaxation": {"space_group": "Fm-3m", "cell": {"a": 10.664}, "sites": [["Cs", "8c", 0.25, 0.25, 0.25], ["Ag", "4a", 0, 0, 0], ["Sb", "4b", 0.5, 0.5, 0.5], ["Cl", "24e", 0.2537, 0, 0]]}}, "values": {"volume_Å3_per_atom": 29.5, "density_g_per_cm3": 3.99, "formation_energy_eV_per_atom": -1.345, "band_gap_eV": 1.12, "least_direct_gap_eV": 2.25, "magnetic_order": "none"}, "measured": ["Measured at 213 K: a = 10.664 Å (Tran et al., Materials Horizons, 2017; COD 1546185). The relaxed volume is 2.7% smaller. In the measured cell, the relaxed fractional coordinates put every atom within 0.04 Å of its measured place."], "notes_on_the_results": {"notes": ["Relaxed Cs₂AgSbCl₆: space group Fm-3m, 10 atoms in the primitive cell, 29.50 Å³ per atom, 3.99 g/cm³", "Neighbours: Cs has 12 Cl at 3.74 Å [CsCl₁₂ cuboctahedron]. Ag has 6 Cl at 2.64 Å [AgCl₆ octahedron]. Sb has 6 Cl at 2.64 Å [SbCl₆ octahedron]. Cl has 1 Sb at 2.64 Å, 1 Ag at 2.64 Å (Sb–Cl–Ag 180°) and 4 Cs at 3.74 Å.", "Formation energy: −1.345 eV per atom, from bcc Cs (space group Im-3m), fcc Ag (space group Fm-3m), rhombohedral Sb (space group R-3m) and Cl₂ molecules.", "Magnetism: no moments survive from a start with parallel spins.", "Band gap (PBEsol): 1.12 eV, indirect, from X to L. The least direct gap is 2.25 eV, at a point near k = (0.78, 0.44, 0.22). Here k is in the reciprocal axes of the conventional cell."]}, "run_times": {"this_calculation": ["VASP, PBEsol single point, 2 runs (10 atoms): 22 s (16 k-points, spin-polarised, light settings) and 25 s (4×4×4 k-mesh) on 16 vCPUs (AMD EPYC).", "The learned potential PET-OMat, finite-difference Hessian to precondition DFT's relaxation (10 atoms): 8 s on 4 vCPUs (Intel Xeon).", "VASP, PBEsol relaxation (10 atoms, 16 k-points, 3 steps): 53 s on 16 vCPUs (Intel Xeon).", "VASP, PBEsol single point with band energies (10 atoms, 3×3×3 k-mesh, bands at 34 k-points): 73 s on 16 vCPUs (AMD EPYC).", "Together these used 47 vCPU-minutes."]}}